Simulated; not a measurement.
{"material": "amorphous Sc₀.₉Ga₀.₁O₁.₅ on 4H-SiC", "family": "amorphous insulators on GaN and silicon carbide", "design": {"channel": "4H-SiC", "host": "Sc", "guest": "Ga", "share": 0.1, "nitrogen": 0}, "what": "one periodic stack of amorphous Sc₀.₉Ga₀.₁O₁.₅ and 4H-SiC(0001), with two interfaces", "formula": "Ga4Sc36C120H24O72Si120", "method": "Quenched from the melt with the learned potential PET-MAD, and partly relaxed in r²SCAN with the channel's inner planes held. The barriers use this stack's line-up, HSE06 edges for the channel, and dielectric-dependent PBE0 edges for the vibrating glass. The channel is two mirrored halves, whose backs are capped with hydrogen and face each other across a gap.", "check_against_measurements": {"summary": "Barriers for holes were compared with 18 photoemission values from three groups, mostly of simple oxides on GaN. A change of insulator within one group's values was 0.63 eV off, against 1.03 eV for predicting no change, but among the metal oxides alone it was hardly better than predicting no change. Barriers for electrons failed the same check (1.6 eV off, no better than no change), and oxynitrides, the interface's own dipole and the other properties are unchecked.", "properties": {"barrier for holes": {"bar": "missed, with an error in a change of 0.63 eV, where 0.5 was allowed and predicting no change gives 1.03", "least_change_taken_as_resolved": "0.65 eV"}}, "failed": {"barrier for electrons": "an error in a change of 1.63 eV, against a bar of 0.50 and 1.60 for predicting no change"}}, "known_limit": "Against 12 measured cases on GaN and SiC, ten of this method's conduction edges were within about 0.8 eV, as often high as low. MgO's was about 3 eV too low, and that of an oxide of Al and Ti 1.5 eV too high. So a change in the barrier for electrons between insulators was no better than predicting none.", "caveats": ["By our own rule, a cell is partly crystallised if its cations' strongest Bragg peak is over half a perfect crystal's. Glassy ones have 0.15 to 0.4 of it, and some lie between.", "The hybrid's gaps of these glasses can miss those of real films by about 2 eV either way. Silica's is 9.9 eV against a measured 8.9 (Afanas'ev and Stesmans, 2000), and MgO's barriers on GaN are 2.3 eV for holes and 0.1 for electrons, against a measured 1.2 and 2.8 (Supardan and colleagues, 2019)."], "quench_ps": 13.8, "partly_crystallised": false, "strongest_bragg_peak_of_the_cations": 0.464, "barriers_ev": {"electrons": 0.613, "holes": 2.159}, "r2scan_gap_at_one_k_point_ev": 2.233, "largest_force_left_ev_angstrom": 0.036, "structure_from_learned_potential": {"lattice_angstrom": [[9.228, 5.328, 0.0], [-9.228, 5.328, 0.0], [0.0, 0.0, 43.651]], "sites_fractional": [["Si", 0.9993, 0.5048, 0.6284], ["Si", 0.1669, 0.8359, 0.6279], ["Si", 0.0005, 0.0039, 0.6281], ["Si", 0.1667, 0.3363, 0.6277], ["Si", 0.334, 0.6676, 0.6277], ["Si", 0.3347, 0.1696, 0.6271], ["Si", 0.5, 0.5023, 0.6276], ["Si", 0.6665, 0.8356, 0.6278], ["Si", 0.4995, 0.0028, 0.6273], ["Si", 0.6672, 0.3363, 0.6275], ["Si", 0.8357, 0.672, 0.6291], ["Si", 0.8318, 0.1709, 0.6279], ["C", 0.1672, 0.669, 0.614], ["C", 0.3323, 0.0017, 0.6133], ["C", 0.1667, 0.1694, 0.6136], ["C", 0.3331, 0.5011, 0.6131], ["C", 0.5001, 0.8344, 0.6135], ["C", 0.5004, 0.3361, 0.6133], ["C", 0.6681, 0.6694, 0.6141], ["C", 0.8333, 0.0033, 0.6141], ["C", 0.6669, 0.1693, 0.6128], ["C", 0.8346, 0.5052, 0.6138], ["C", 0.0007, 0.8372, 0.6137], ["C", 0.9997, 0.3372, 0.6141], ["Si", 0.1666, 0.6669, 0.5703], ["Si", 0.3329, 0.0002, 0.5701], ["Si", 0.1665, 0.167, 0.5702], ["Si", 0.3332, 0.5, 0.57], ["Si", 0.5, 0.8333, 0.5702], ["Si", 0.5, 0.3338, 0.5701], ["Si", 0.6671, 0.6671, 0.5704], ["Si", 0.8331, 0.0005, 0.5703], ["Si", 0.6668, 0.1671, 0.57], ["Si", 0.8338, 0.5012, 0.5704], ["Si", 1.0, 0.8339, 0.5703], ["Si", 0.9997, 0.3341, 0.5704], ["C", 0.1667, 0.5, 0.5558], ["C", 0.3333, 0.8333, 0.5558], ["C", 0.1667, 1.0, 0.5558], ["C", 0.3333, 0.3333, 0.5558], ["C", 0.5, 0.6667, 0.5558], ["C", 0.5, 0.1667, 0.5558], ["C", 0.6667, 0.5, 0.5558], ["C", 0.8333, 0.8333, 0.5558], ["C", 0.6667, 1.0, 0.5558], ["C", 0.8333, 0.3333, 0.5558], ["C", 0.0, 0.6667, 0.5558], ["C", 0.0, 0.1667, 0.5558], ["Si", 0.1667, 0.5, 0.5124], ["Si", 0.3333, 0.8333, 0.5124], ["Si", 0.1667, 1.0, 0.5124], ["Si", 0.3333, 0.3333, 0.5124], ["Si", 0.5, 0.6667, 0.5124], ["Si", 0.5, 0.1667, 0.5124], ["Si", 0.6667, 0.5, 0.5124], ["Si", 0.8333, 0.8333, 0.5124], ["Si", 0.6667, 1.0, 0.5124], ["Si", 0.8333, 0.3333, 0.5124], ["Si", 0.0, 0.6667, 0.5124], ["Si", 0.0, 0.1667, 0.5124], ["C", 0.1667, 0.6667, 0.498], ["C", 0.3333, 0.0, 0.498], ["C", 0.1667, 0.1667, 0.498], ["C", 0.3333, 0.5, 0.498], ["C", 0.5, 0.8333, 0.498], ["C", 0.5, 0.3333, 0.498], ["C", 0.6667, 0.6667, 0.498], ["C", 0.8333, 0.0, 0.498], ["C", 0.6667, 0.1667, 0.498], ["C", 0.8333, 0.5, 0.498], ["C", 0.0, 0.8333, 0.498], ["C", 0.0, 0.3333, 0.498], ["Si", 0.1667, 0.6667, 0.4547], ["Si", 0.3333, 0.0, 0.4547], ["Si", 0.1667, 0.1667, 0.4547], ["Si", 0.3333, 0.5, 0.4547], ["Si", 0.5, 0.8333, 0.4547], ["Si", 0.5, 0.3333, 0.4547], ["Si", 0.6667, 0.6667, 0.4547], ["Si", 0.8333, 0.0, 0.4547], ["Si", 0.6667, 0.1667, 0.4547], ["Si", 0.8333, 0.5, 0.4547], ["Si", 0.0, 0.8333, 0.4547], ["Si", 0.0, 0.3333, 0.4547], ["C", 1.0, 0.5, 0.4405], ["C", 0.1667, 0.8333, 0.4405], ["C", 0.0, 0.0, 0.4405], ["C", 0.1667, 0.3333, 0.4405], ["C", 0.3333, 0.6667, 0.4405], ["C", 0.3333, 0.1667, 0.4405], ["C", 0.5, 0.5, 0.4405], ["C", 0.6667, 0.8333, 0.4405], ["C", 0.5, 1.0, 0.4405], ["C", 0.6667, 0.3333, 0.4405], ["C", 0.8333, 0.6667, 0.4405], ["C", 0.8333, 0.1667, 0.4405], ["Si", 1.0, 0.5, 0.3971], ["Si", 0.1667, 0.8333, 0.3971], ["Si", 0.0, 0.0, 0.3971], ["Si", 0.1667, 0.3333, 0.3971], ["Si", 0.3333, 0.6667, 0.3971], ["Si", 0.3333, 0.1667, 0.3971], ["Si", 0.5, 0.5, 0.3971], ["Si", 0.6667, 0.8333, 0.3971], ["Si", 0.5, 1.0, 0.3971], ["Si", 0.6667, 0.3333, 0.3971], ["Si", 0.8333, 0.6667, 0.3971], ["Si", 0.8333, 0.1667, 0.3971], ["C", 0.1667, 0.6667, 0.3826], ["C", 0.3333, 0.0, 0.3826], ["C", 0.1667, 0.1667, 0.3826], ["C", 0.3333, 0.5, 0.3826], ["C", 0.5, 0.8333, 0.3826], ["C", 0.5, 0.3333, 0.3826], ["C", 0.6667, 0.6667, 0.3826], ["C", 0.8333, 0.0, 0.3826], ["C", 0.6667, 0.1667, 0.3826], ["C", 0.8333, 0.5, 0.3826], ["C", 0.0, 0.8333, 0.3826], ["C", 0.0, 0.3333, 0.3826], ["H", 0.1667, 0.6667, 0.3581], ["H", 0.3333, 0.0, 0.3581], ["H", 0.1667, 0.1667, 0.3581], ["H", 0.3333, 0.5, 0.3581], ["H", 0.5, 0.8333, 0.3581], ["H", 0.5, 0.3333, 0.3581], ["H", 0.6667, 0.6667, 0.3581], ["H", 0.8333, 0.0, 0.3581], ["H", 0.6667, 0.1667, 0.3581], ["H", 0.8333, 0.5, 0.3581], ["H", 0.0, 0.8333, 0.3581], ["H", 0.0, 0.3333, 0.3581], ["Si", 0.9987, 0.5012, 0.9975], ["Si", 0.1699, 0.8336, 0.9999], ["Si", 0.002, 0.0016, 0.0007], ["Si", 0.168, 0.3347, 0.9986], ["Si", 0.3312, 0.6647, 0.9986], ["Si", 0.3375, 0.1669, 0.9998], ["Si", 0.497, 0.4991, 0.9989], ["Si", 0.6656, 0.8332, 0.9996], ["Si", 0.4985, 0.9971, 0.9985], ["Si", 0.6679, 0.3344, 0.9991], ["Si", 0.833, 0.665, 0.0], ["Si", 0.8305, 0.1674, 0.9987], ["C", 0.1663, 0.6652, 0.0137], ["C", 0.3355, 0.0, 0.0143], ["C", 0.1685, 0.1681, 0.0138], ["C", 0.3319, 0.4998, 0.0139], ["C", 0.4986, 0.8316, 0.0135], ["C", 0.5018, 0.3351, 0.0137], ["C", 0.666, 0.6665, 0.0136], ["C", 0.8333, 0.0008, 0.0135], ["C", 0.6644, 0.1656, 0.0136], ["C", 0.8331, 0.4998, 0.0142], ["C", 0.0002, 0.8334, 0.0139], ["C", 0.9996, 0.3333, 0.0125], ["Si", 0.1665, 0.666, 0.0571], ["Si", 0.3341, 0.0, 0.0575], ["Si", 0.1671, 0.1672, 0.0574], ["Si", 0.3328, 0.5, 0.0573], ["Si", 0.4994, 0.8329, 0.0572], ["Si", 0.5006, 0.3339, 0.0573], ["Si", 0.6664, 0.6664, 0.0573], ["Si", 0.8333, 0.0003, 0.0574], ["Si", 0.6661, 0.1665, 0.0572], ["Si", 0.8333, 0.4999, 0.0574], ["Si", 1.0, 0.8332, 0.0575], ["Si", 1.0, 0.3336, 0.0567], ["C", 0.1667, 0.5, 0.072], ["C", 0.3333, 0.8333, 0.072], ["C", 0.1667, 1.0, 0.072], ["C", 0.3333, 0.3333, 0.072], ["C", 0.5, 0.6667, 0.072], ["C", 0.5, 0.1667, 0.072], ["C", 0.6667, 0.5, 0.072], ["C", 0.8333, 0.8333, 0.072], ["C", 0.6667, 1.0, 0.072], ["C", 0.8333, 0.3333, 0.072], ["C", 0.0, 0.6667, 0.072], ["C", 0.0, 0.1667, 0.072], ["Si", 0.1667, 0.5, 0.1154], ["Si", 0.3333, 0.8333, 0.1154], ["Si", 0.1667, 1.0, 0.1154], ["Si", 0.3333, 0.3333, 0.1154], ["Si", 0.5, 0.6667, 0.1154], ["Si", 0.5, 0.1667, 0.1154], ["Si", 0.6667, 0.5, 0.1154], ["Si", 0.8333, 0.8333, 0.1154], ["Si", 0.6667, 1.0, 0.1154], ["Si", 0.8333, 0.3333, 0.1154], ["Si", 0.0, 0.6667, 0.1154], ["Si", 0.0, 0.1667, 0.1154], ["C", 0.1667, 0.6667, 0.1298], ["C", 0.3333, 0.0, 0.1298], ["C", 0.1667, 0.1667, 0.1298], ["C", 0.3333, 0.5, 0.1298], ["C", 0.5, 0.8333, 0.1298], ["C", 0.5, 0.3333, 0.1298], ["C", 0.6667, 0.6667, 0.1298], ["C", 0.8333, 0.0, 0.1298], ["C", 0.6667, 0.1667, 0.1298], ["C", 0.8333, 0.5, 0.1298], ["C", 0.0, 0.8333, 0.1298], ["C", 0.0, 0.3333, 0.1298], ["Si", 0.1667, 0.6667, 0.1731], ["Si", 0.3333, 0.0, 0.1731], ["Si", 0.1667, 0.1667, 0.1731], ["Si", 0.3333, 0.5, 0.1731], ["Si", 0.5, 0.8333, 0.1731], ["Si", 0.5, 0.3333, 0.1731], ["Si", 0.6667, 0.6667, 0.1731], ["Si", 0.8333, 0.0, 0.1731], ["Si", 0.6667, 0.1667, 0.1731], ["Si", 0.8333, 0.5, 0.1731], ["Si", 0.0, 0.8333, 0.1731], ["Si", 0.0, 0.3333, 0.1731], ["C", 1.0, 0.5, 0.1873], ["C", 0.1667, 0.8333, 0.1873], ["C", 0.0, 0.0, 0.1873], ["C", 0.1667, 0.3333, 0.1873], ["C", 0.3333, 0.6667, 0.1873], ["C", 0.3333, 0.1667, 0.1873], ["C", 0.5, 0.5, 0.1873], ["C", 0.6667, 0.8333, 0.1873], ["C", 0.5, 1.0, 0.1873], ["C", 0.6667, 0.3333, 0.1873], ["C", 0.8333, 0.6667, 0.1873], ["C", 0.8333, 0.1667, 0.1873], ["Si", 1.0, 0.5, 0.2307], ["Si", 0.1667, 0.8333, 0.2307], ["Si", 0.0, 0.0, 0.2307], ["Si", 0.1667, 0.3333, 0.2307], ["Si", 0.3333, 0.6667, 0.2307], ["Si", 0.3333, 0.1667, 0.2307], ["Si", 0.5, 0.5, 0.2307], ["Si", 0.6667, 0.8333, 0.2307], ["Si", 0.5, 1.0, 0.2307], ["Si", 0.6667, 0.3333, 0.2307], ["Si", 0.8333, 0.6667, 0.2307], ["Si", 0.8333, 0.1667, 0.2307], ["C", 0.1667, 0.6667, 0.2452], ["C", 0.3333, 0.0, 0.2452], ["C", 0.1667, 0.1667, 0.2452], ["C", 0.3333, 0.5, 0.2452], ["C", 0.5, 0.8333, 0.2452], ["C", 0.5, 0.3333, 0.2452], ["C", 0.6667, 0.6667, 0.2452], ["C", 0.8333, 0.0, 0.2452], ["C", 0.6667, 0.1667, 0.2452], ["C", 0.8333, 0.5, 0.2452], ["C", 0.0, 0.8333, 0.2452], ["C", 0.0, 0.3333, 0.2452], ["H", 0.1667, 0.6667, 0.2697], ["H", 0.3333, 0.0, 0.2697], ["H", 0.1667, 0.1667, 0.2697], ["H", 0.3333, 0.5, 0.2697], ["H", 0.5, 0.8333, 0.2697], ["H", 0.5, 0.3333, 0.2697], ["H", 0.6667, 0.6667, 0.2697], ["H", 0.8333, 0.0, 0.2697], ["H", 0.6667, 0.1667, 0.2697], ["H", 0.8333, 0.5, 0.2697], ["H", 0.0, 0.8333, 0.2697], ["H", 0.0, 0.3333, 0.2697], ["O", 0.7759, 0.3089, 0.9026], ["Sc", 0.6416, 0.165, 0.9335], ["Sc", 0.3014, 0.0038, 0.8783], ["O", 0.1531, 0.6543, 0.7244], ["Sc", 0.1549, 0.6585, 0.8828], ["O", 0.6889, 0.0843, 0.8454], ["O", 0.4908, 0.5057, 0.9616], ["Sc", 0.5083, 0.9615, 0.8181], ["O", 0.6669, 0.8352, 0.6662], ["O", 0.0192, 0.8608, 0.7177], ["O", 0.0711, 0.9247, 0.7976], ["O", 0.5259, 0.3573, 0.7245], ["Ga", 0.8045, 0.0581, 0.8727], ["Sc", 0.8025, 0.3397, 0.6955], ["Sc", 0.1321, 0.3081, 0.8788], ["O", 0.1522, 0.4795, 0.78], ["O", 0.4305, 0.6823, 0.7665], ["Sc", 0.9314, 0.8015, 0.8744], ["O", 0.4343, 0.0852, 0.8372], ["O", 0.9996, 0.5124, 0.6669], ["O", 0.9532, 0.5808, 0.7916], ["O", 0.8138, 0.1558, 0.961], ["Sc", 0.767, 0.0992, 0.7597], ["Sc", 0.0204, 0.8272, 0.9379], ["O", 0.5631, 0.3811, 0.8477], ["O", 0.6776, 0.517, 0.9094], ["O", 0.9859, 0.6716, 0.9045], ["Sc", 0.3622, 0.8249, 0.7499], ["O", 0.6748, 0.34, 0.6641], ["O", 0.8428, 0.515, 0.7251], ["O", 0.6678, 0.6851, 0.7224], ["Sc", 0.1977, 0.1645, 0.9369], ["O", 0.3392, 0.1926, 0.7755], ["O", 0.4805, 0.651, 0.913], ["O", 0.6833, 0.6295, 0.7809], ["Sc", 0.375, 0.3388, 0.6959], ["O", 0.7451, 0.9144, 0.7807], ["O", 0.8374, 0.8327, 0.9125], ["O", 0.1543, 0.5885, 0.8384], ["O", 0.6754, 0.1697, 0.7224], ["Ga", 0.6779, 0.5052, 0.7476], ["O", 0.2215, 0.1775, 0.8481], ["O", 0.0071, 0.0065, 0.9618], ["O", 0.0781, 0.1686, 0.7766], ["O", 0.1719, 0.837, 0.963], ["O", 0.3022, 0.3353, 0.907], ["Sc", 0.4674, 0.8249, 0.9274], ["Sc", 0.6542, 0.242, 0.8627], ["O", 0.3325, 0.6616, 0.9605], ["Sc", 0.4986, 0.3736, 0.8923], ["O", 0.6758, 0.3328, 0.9612], ["Sc", 0.8397, 0.8447, 0.697], ["Sc", 0.046, 0.092, 0.821], ["O", 0.8306, 0.0169, 0.717], ["O", 0.1607, 0.8341, 0.6658], ["O", 0.4943, 0.5057, 0.6651], ["Sc", 0.107, 0.7634, 0.8129], ["Sc", 0.6554, 0.6605, 0.9345], ["O", 0.4872, 0.1795, 0.8981], ["Sc", 0.2497, 0.3663, 0.7673], ["Ga", 0.6207, 0.7438, 0.7598], ["O", 0.5233, 0.7744, 0.8276], ["Sc", 0.173, 0.5121, 0.6953], ["O", 0.9868, 0.5025, 0.9608], ["Sc", 0.9899, 0.4802, 0.7556], ["Sc", 0.7471, 0.5017, 0.8148], ["O", 0.6382, 0.3626, 0.779], ["Sc", 0.0099, 0.1782, 0.6965], ["Sc", 0.4964, 0.6662, 0.695], ["O", 0.1808, 0.3364, 0.9604], ["O", 0.8331, 0.6644, 0.9617], ["Sc", 0.1485, 0.0342, 0.7595], ["O", 0.551, 0.0275, 0.7734], ["O", 0.4995, 0.9883, 0.9604], ["O", 0.8498, 0.6901, 0.6669], ["O", 0.9958, 0.347, 0.7164], ["O", 0.1447, 0.9935, 0.9073], ["O", 0.9987, 0.0093, 0.6661], ["Sc", 0.6422, 0.0072, 0.6929], ["O", 0.6687, 0.9947, 0.9079], ["O", 0.5008, 0.0033, 0.6639], ["Sc", 0.005, 0.6818, 0.6979], ["O", 0.1768, 0.4944, 0.9007], ["O", 0.8312, 0.1753, 0.6661], ["O", 0.3426, 0.1677, 0.9626], ["O", 0.1248, 0.8296, 0.8561], ["Sc", 0.5071, 0.1845, 0.7531], ["Sc", 0.8407, 0.4864, 0.93], ["O", 0.8191, 0.3946, 0.839], ["O", 0.1626, 0.3365, 0.6657], ["O", 0.6678, 0.8364, 0.9613], ["O", 0.5055, 0.8367, 0.7172], ["O", 0.9649, 0.1444, 0.9001], ["O", 0.3365, 0.8415, 0.8949], ["O", 0.3177, 0.9949, 0.7329], ["O", 0.3288, 0.4843, 0.7169], ["O", 0.3331, 0.6552, 0.6652], ["O", 0.3339, 0.1714, 0.6648], ["Ga", 0.3087, 0.5018, 0.9339], ["O", 0.867, 0.9487, 0.8486], ["Sc", 0.7162, 0.7907, 0.8201], ["Sc", 0.3928, 0.2613, 0.82], ["Sc", 0.3301, 0.6188, 0.8094], ["O", 0.3527, 0.4311, 0.8062], ["O", 0.1847, 0.1686, 0.7161], ["O", 0.808, 0.6827, 0.84], ["Sc", 0.2148, 0.0051, 0.6949], ["Sc", 0.9834, 0.3983, 0.8182], ["Sc", 0.8357, 0.0071, 0.9354], ["O", 0.0115, 0.2511, 0.8401], ["O", 0.8724, 0.2879, 0.778], ["O", 0.3, 0.8079, 0.7956]]}, "structure_after_r2scan": {"lattice_angstrom": [[9.228, 5.328, 0.0], [-9.228, 5.328, 0.0], [0.0, 0.0, 43.651]], "sites_fractional": [["Si", 0.9996, 0.5026, 0.6286], ["Si", 0.1669, 0.8337, 0.6282], ["Si", 0.0011, 0.0021, 0.6281], ["Si", 0.1674, 0.3345, 0.6278], ["Si", 0.3345, 0.6662, 0.628], ["Si", 0.335, 0.1678, 0.6273], ["Si", 0.5005, 0.5005, 0.6277], ["Si", 0.6669, 0.834, 0.6278], ["Si", 0.4994, 0.0013, 0.6278], ["Si", 0.6673, 0.3344, 0.6281], ["Si", 0.8361, 0.6698, 0.6294], ["Si", 0.8322, 0.169, 0.6281], ["C", 0.1674, 0.6672, 0.6143], ["C", 0.3324, 0.0001, 0.6136], ["C", 0.1672, 0.1679, 0.6137], ["C", 0.3336, 0.5, 0.6133], ["C", 0.5003, 0.8334, 0.6138], ["C", 0.5009, 0.3346, 0.6136], ["C", 0.6685, 0.6679, 0.6144], ["C", 0.8337, 0.0018, 0.6142], ["C", 0.6668, 0.1677, 0.6132], ["C", 0.8346, 0.5031, 0.6142], ["C", 0.001, 0.8354, 0.6139], ["C", 0.0002, 0.3355, 0.6143], ["Si", 0.1666, 0.6666, 0.5705], ["Si", 0.3329, 0.9998, 0.5702], ["Si", 0.1666, 0.1667, 0.5702], ["Si", 0.3332, 0.4998, 0.5701], ["Si", 0.5, 0.8331, 0.5703], ["Si", 0.5001, 0.3334, 0.5702], ["Si", 0.6672, 0.6668, 0.5705], ["Si", 0.8332, 0.0002, 0.5704], ["Si", 0.6668, 0.1668, 0.5702], ["Si", 0.8337, 0.5008, 0.5706], ["Si", 0.0001, 0.8336, 0.5705], ["Si", 0.9998, 0.3338, 0.5705], ["C", 0.1667, 0.5, 0.5558], ["C", 0.3333, 0.8333, 0.5558], ["C", 0.1667, 1.0, 0.5558], ["C", 0.3333, 0.3333, 0.5558], ["C", 0.5, 0.6667, 0.5558], ["C", 0.5, 0.1667, 0.5558], ["C", 0.6667, 0.5, 0.5558], ["C", 0.8333, 0.8333, 0.5558], ["C", 0.6667, 1.0, 0.5558], ["C", 0.8333, 0.3333, 0.5558], ["C", 0.0, 0.6667, 0.5558], ["C", 0.0, 0.1667, 0.5558], ["Si", 0.1667, 0.5, 0.5124], ["Si", 0.3333, 0.8333, 0.5124], ["Si", 0.1667, 1.0, 0.5124], ["Si", 0.3333, 0.3333, 0.5124], ["Si", 0.5, 0.6667, 0.5124], ["Si", 0.5, 0.1667, 0.5124], ["Si", 0.6667, 0.5, 0.5124], ["Si", 0.8333, 0.8333, 0.5124], ["Si", 0.6667, 1.0, 0.5124], ["Si", 0.8333, 0.3333, 0.5124], ["Si", 0.0, 0.6667, 0.5124], ["Si", 0.0, 0.1667, 0.5124], ["C", 0.1667, 0.6667, 0.498], ["C", 0.3333, 0.0, 0.498], ["C", 0.1667, 0.1667, 0.498], ["C", 0.3333, 0.5, 0.498], ["C", 0.5, 0.8333, 0.498], ["C", 0.5, 0.3333, 0.498], ["C", 0.6667, 0.6667, 0.498], ["C", 0.8333, 0.0, 0.498], ["C", 0.6667, 0.1667, 0.498], ["C", 0.8333, 0.5, 0.498], ["C", 0.0, 0.8333, 0.498], ["C", 0.0, 0.3333, 0.498], ["Si", 0.1667, 0.6667, 0.4547], ["Si", 0.3333, 0.0, 0.4547], ["Si", 0.1667, 0.1667, 0.4547], ["Si", 0.3333, 0.5, 0.4547], ["Si", 0.5, 0.8333, 0.4547], ["Si", 0.5, 0.3333, 0.4547], ["Si", 0.6667, 0.6667, 0.4547], ["Si", 0.8333, 0.0, 0.4547], ["Si", 0.6667, 0.1667, 0.4547], ["Si", 0.8333, 0.5, 0.4547], ["Si", 0.0, 0.8333, 0.4547], ["Si", 0.0, 0.3333, 0.4547], ["C", 1.0, 0.5, 0.4405], ["C", 0.1667, 0.8333, 0.4405], ["C", 0.0, 0.0, 0.4405], ["C", 0.1667, 0.3333, 0.4405], ["C", 0.3333, 0.6667, 0.4405], ["C", 0.3333, 0.1667, 0.4405], ["C", 0.5, 0.5, 0.4405], ["C", 0.6667, 0.8333, 0.4405], ["C", 0.5, 1.0, 0.4405], ["C", 0.6667, 0.3333, 0.4405], ["C", 0.8333, 0.6667, 0.4405], ["C", 0.8333, 0.1667, 0.4405], ["Si", 1.0, 0.5, 0.3971], ["Si", 0.1667, 0.8333, 0.3971], ["Si", 0.0, 0.0, 0.3971], ["Si", 0.1667, 0.3333, 0.3971], ["Si", 0.3333, 0.6667, 0.3971], ["Si", 0.3333, 0.1667, 0.3971], ["Si", 0.5, 0.5, 0.3971], ["Si", 0.6667, 0.8333, 0.3971], ["Si", 0.5, 1.0, 0.3971], ["Si", 0.6667, 0.3333, 0.3971], ["Si", 0.8333, 0.6667, 0.3971], ["Si", 0.8333, 0.1667, 0.3971], ["C", 0.1667, 0.6667, 0.3826], ["C", 0.3333, 0.0, 0.3826], ["C", 0.1667, 0.1667, 0.3826], ["C", 0.3333, 0.5, 0.3826], ["C", 0.5, 0.8333, 0.3826], ["C", 0.5, 0.3333, 0.3826], ["C", 0.6667, 0.6667, 0.3826], ["C", 0.8333, 0.0, 0.3826], ["C", 0.6667, 0.1667, 0.3826], ["C", 0.8333, 0.5, 0.3826], ["C", 0.0, 0.8333, 0.3826], ["C", 0.0, 0.3333, 0.3826], ["H", 0.1667, 0.6667, 0.3581], ["H", 0.3333, 0.0, 0.3581], ["H", 0.1667, 0.1667, 0.3581], ["H", 0.3333, 0.5, 0.3581], ["H", 0.5, 0.8333, 0.3581], ["H", 0.5, 0.3333, 0.3581], ["H", 0.6667, 0.6667, 0.3581], ["H", 0.8333, 0.0, 0.3581], ["H", 0.6667, 0.1667, 0.3581], ["H", 0.8333, 0.5, 0.3581], ["H", 0.0, 0.8333, 0.3581], ["H", 0.0, 0.3333, 0.3581], ["Si", 0.9979, 0.4995, 0.9983], ["Si", 0.1687, 0.832, 0.0004], ["Si", 0.0017, 1.0, 0.0009], ["Si", 0.1673, 0.3328, 0.999], ["Si", 0.331, 0.6641, 0.9995], ["Si", 0.3355, 0.1652, 0.9999], ["Si", 0.4959, 0.4976, 0.9995], ["Si", 0.6648, 0.831, 0.0001], ["Si", 0.4978, 0.9955, 0.9991], ["Si", 0.6669, 0.3322, 0.9995], ["Si", 0.8319, 0.663, 0.0003], ["Si", 0.8297, 0.1656, 0.9992], ["C", 0.1657, 0.6642, 0.0141], ["C", 0.3346, 0.999, 0.0144], ["C", 0.1676, 0.1665, 0.0141], ["C", 0.331, 0.4984, 0.0143], ["C", 0.4987, 0.8307, 0.0139], ["C", 0.5006, 0.3333, 0.0137], ["C", 0.6653, 0.6646, 0.0139], ["C", 0.833, 0.9992, 0.0137], ["C", 0.6639, 0.1642, 0.0139], ["C", 0.8321, 0.4981, 0.0144], ["C", 0.9992, 0.8318, 0.0141], ["C", 0.9991, 0.3318, 0.0128], ["Si", 0.1664, 0.6658, 0.0573], ["Si", 0.334, 0.9999, 0.0575], ["Si", 0.1669, 0.1669, 0.0575], ["Si", 0.3326, 0.4996, 0.0574], ["Si", 0.4995, 0.8328, 0.0574], ["Si", 0.5003, 0.3334, 0.0573], ["Si", 0.6662, 0.666, 0.0574], ["Si", 0.8332, 0.9999, 0.0574], ["Si", 0.6659, 0.1662, 0.0573], ["Si", 0.833, 0.4995, 0.0575], ["Si", 0.9997, 0.8329, 0.0576], ["Si", 0.9999, 0.3332, 0.0568], ["C", 0.1667, 0.5, 0.072], ["C", 0.3333, 0.8333, 0.072], ["C", 0.1667, 1.0, 0.072], ["C", 0.3333, 0.3333, 0.072], ["C", 0.5, 0.6667, 0.072], ["C", 0.5, 0.1667, 0.072], ["C", 0.6667, 0.5, 0.072], ["C", 0.8333, 0.8333, 0.072], ["C", 0.6667, 1.0, 0.072], ["C", 0.8333, 0.3333, 0.072], ["C", 0.0, 0.6667, 0.072], ["C", 0.0, 0.1667, 0.072], ["Si", 0.1667, 0.5, 0.1154], ["Si", 0.3333, 0.8333, 0.1154], ["Si", 0.1667, 1.0, 0.1154], ["Si", 0.3333, 0.3333, 0.1154], ["Si", 0.5, 0.6667, 0.1154], ["Si", 0.5, 0.1667, 0.1154], ["Si", 0.6667, 0.5, 0.1154], ["Si", 0.8333, 0.8333, 0.1154], ["Si", 0.6667, 1.0, 0.1154], ["Si", 0.8333, 0.3333, 0.1154], ["Si", 0.0, 0.6667, 0.1154], ["Si", 0.0, 0.1667, 0.1154], ["C", 0.1667, 0.6667, 0.1298], ["C", 0.3333, 0.0, 0.1298], ["C", 0.1667, 0.1667, 0.1298], ["C", 0.3333, 0.5, 0.1298], ["C", 0.5, 0.8333, 0.1298], ["C", 0.5, 0.3333, 0.1298], ["C", 0.6667, 0.6667, 0.1298], ["C", 0.8333, 0.0, 0.1298], ["C", 0.6667, 0.1667, 0.1298], ["C", 0.8333, 0.5, 0.1298], ["C", 0.0, 0.8333, 0.1298], ["C", 0.0, 0.3333, 0.1298], ["Si", 0.1667, 0.6667, 0.1731], ["Si", 0.3333, 0.0, 0.1731], ["Si", 0.1667, 0.1667, 0.1731], ["Si", 0.3333, 0.5, 0.1731], ["Si", 0.5, 0.8333, 0.1731], ["Si", 0.5, 0.3333, 0.1731], ["Si", 0.6667, 0.6667, 0.1731], ["Si", 0.8333, 0.0, 0.1731], ["Si", 0.6667, 0.1667, 0.1731], ["Si", 0.8333, 0.5, 0.1731], ["Si", 0.0, 0.8333, 0.1731], ["Si", 0.0, 0.3333, 0.1731], ["C", 1.0, 0.5, 0.1873], ["C", 0.1667, 0.8333, 0.1873], ["C", 0.0, 0.0, 0.1873], ["C", 0.1667, 0.3333, 0.1873], ["C", 0.3333, 0.6667, 0.1873], ["C", 0.3333, 0.1667, 0.1873], ["C", 0.5, 0.5, 0.1873], ["C", 0.6667, 0.8333, 0.1873], ["C", 0.5, 1.0, 0.1873], ["C", 0.6667, 0.3333, 0.1873], ["C", 0.8333, 0.6667, 0.1873], ["C", 0.8333, 0.1667, 0.1873], ["Si", 1.0, 0.5, 0.2307], ["Si", 0.1667, 0.8333, 0.2307], ["Si", 0.0, 0.0, 0.2307], ["Si", 0.1667, 0.3333, 0.2307], ["Si", 0.3333, 0.6667, 0.2307], ["Si", 0.3333, 0.1667, 0.2307], ["Si", 0.5, 0.5, 0.2307], ["Si", 0.6667, 0.8333, 0.2307], ["Si", 0.5, 1.0, 0.2307], ["Si", 0.6667, 0.3333, 0.2307], ["Si", 0.8333, 0.6667, 0.2307], ["Si", 0.8333, 0.1667, 0.2307], ["C", 0.1667, 0.6667, 0.2452], ["C", 0.3333, 0.0, 0.2452], ["C", 0.1667, 0.1667, 0.2452], ["C", 0.3333, 0.5, 0.2452], ["C", 0.5, 0.8333, 0.2452], ["C", 0.5, 0.3333, 0.2452], ["C", 0.6667, 0.6667, 0.2452], ["C", 0.8333, 0.0, 0.2452], ["C", 0.6667, 0.1667, 0.2452], ["C", 0.8333, 0.5, 0.2452], ["C", 0.0, 0.8333, 0.2452], ["C", 0.0, 0.3333, 0.2452], ["H", 0.1667, 0.6667, 0.2697], ["H", 0.3333, 0.0, 0.2697], ["H", 0.1667, 0.1667, 0.2697], ["H", 0.3333, 0.5, 0.2697], ["H", 0.5, 0.8333, 0.2697], ["H", 0.5, 0.3333, 0.2697], ["H", 0.6667, 0.6667, 0.2697], ["H", 0.8333, 0.0, 0.2697], ["H", 0.6667, 0.1667, 0.2697], ["H", 0.8333, 0.5, 0.2697], ["H", 0.0, 0.8333, 0.2697], ["H", 0.0, 0.3333, 0.2697], ["O", 0.7778, 0.3032, 0.9035], ["Sc", 0.6376, 0.1612, 0.9338], ["Sc", 0.3014, 0.0054, 0.8761], ["O", 0.1553, 0.6471, 0.7251], ["Sc", 0.1588, 0.6602, 0.8831], ["O", 0.7007, 0.0754, 0.8459], ["O", 0.4879, 0.5046, 0.9621], ["Sc", 0.5195, 0.9512, 0.8179], ["O", 0.6682, 0.8336, 0.6664], ["O", 0.0226, 0.857, 0.7181], ["O", 0.0718, 0.9111, 0.7975], ["O", 0.5251, 0.3513, 0.726], ["Ga", 0.8065, 0.0418, 0.874], ["Sc", 0.8055, 0.3344, 0.695], ["Sc", 0.1241, 0.3217, 0.8826], ["O", 0.1592, 0.4684, 0.7804], ["O", 0.4385, 0.676, 0.7672], ["Sc", 0.9334, 0.7936, 0.8749], ["O", 0.4528, 0.0781, 0.8372], ["O", 0.0002, 0.5077, 0.6674], ["O", 0.9614, 0.568, 0.7928], ["O", 0.812, 0.1518, 0.9616], ["Sc", 0.771, 0.091, 0.7588], ["Sc", 0.0206, 0.8237, 0.938], ["O", 0.5748, 0.3731, 0.8477], ["O", 0.6718, 0.5071, 0.9101], ["O", 0.9853, 0.6667, 0.9051], ["Sc", 0.3667, 0.8151, 0.7505], ["O", 0.6742, 0.3366, 0.665], ["O", 0.8452, 0.5062, 0.7263], ["O", 0.6716, 0.6841, 0.7217], ["Sc", 0.1943, 0.1602, 0.9359], ["O", 0.3395, 0.1754, 0.7751], ["O", 0.479, 0.6478, 0.9135], ["O", 0.6922, 0.6227, 0.7804], ["Sc", 0.3795, 0.3361, 0.6958], ["O", 0.748, 0.9073, 0.7806], ["O", 0.8364, 0.8284, 0.9124], ["O", 0.1645, 0.5728, 0.8403], ["O", 0.6788, 0.1652, 0.7225], ["Ga", 0.6802, 0.4915, 0.749], ["O", 0.2426, 0.1481, 0.8469], ["O", 0.007, 0.0039, 0.962], ["O", 0.0832, 0.1587, 0.7779], ["O", 0.1698, 0.8345, 0.9636], ["O", 0.2983, 0.3319, 0.9056], ["Sc", 0.465, 0.822, 0.9278], ["Sc", 0.66, 0.232, 0.8629], ["O", 0.3345, 0.6622, 0.9616], ["Sc", 0.4969, 0.3665, 0.8909], ["O", 0.6744, 0.3286, 0.9617], ["Sc", 0.8419, 0.8407, 0.6963], ["Sc", 0.0633, 0.0879, 0.8227], ["O", 0.8351, 0.0134, 0.7172], ["O", 0.1608, 0.8293, 0.6662], ["O", 0.4963, 0.5027, 0.6654], ["Sc", 0.1132, 0.7555, 0.8126], ["Sc", 0.6545, 0.6559, 0.9343], ["O", 0.4888, 0.175, 0.8981], ["Sc", 0.2548, 0.353, 0.767], ["Ga", 0.6276, 0.7367, 0.7593], ["O", 0.533, 0.7626, 0.8283], ["Sc", 0.1757, 0.5077, 0.695], ["O", 0.9856, 0.5, 0.9616], ["Sc", 0.9967, 0.4703, 0.7557], ["Sc", 0.756, 0.4914, 0.8159], ["O", 0.6332, 0.3482, 0.7811], ["Sc", 0.0136, 0.1735, 0.6961], ["Sc", 0.4991, 0.6628, 0.6946], ["O", 0.1817, 0.333, 0.9608], ["O", 0.8315, 0.6617, 0.962], ["Sc", 0.1446, 0.0212, 0.7591], ["O", 0.5543, 0.0185, 0.7732], ["O", 0.4996, 0.986, 0.9611], ["O", 0.8509, 0.6852, 0.6673], ["O", 0.9994, 0.3412, 0.7166], ["O", 0.1434, 0.9868, 0.9067], ["O", 0.0002, 0.0062, 0.6663], ["Sc", 0.6428, 0.0023, 0.6924], ["O", 0.6683, 0.9883, 0.9086], ["O", 0.4994, 0.0007, 0.6646], ["Sc", 0.0061, 0.6762, 0.6981], ["O", 0.1739, 0.5006, 0.9055], ["O", 0.832, 0.1719, 0.6664], ["O", 0.3365, 0.1649, 0.9626], ["O", 0.1265, 0.8174, 0.856], ["Sc", 0.5078, 0.1714, 0.7524], ["Sc", 0.841, 0.4813, 0.9307], ["O", 0.8301, 0.3852, 0.8401], ["O", 0.1648, 0.3334, 0.6659], ["O", 0.6678, 0.8318, 0.9619], ["O", 0.5118, 0.8336, 0.718], ["O", 0.9649, 0.1411, 0.9016], ["O", 0.3372, 0.8411, 0.8956], ["O", 0.3205, 0.9852, 0.7327], ["O", 0.3324, 0.4814, 0.7168], ["O", 0.3347, 0.6539, 0.6656], ["O", 0.3342, 0.1683, 0.6651], ["Ga", 0.3132, 0.5022, 0.9362], ["O", 0.8774, 0.9423, 0.8492], ["Sc", 0.727, 0.7849, 0.8196], ["Sc", 0.411, 0.2518, 0.818], ["Sc", 0.338, 0.6061, 0.8099], ["O", 0.3591, 0.4168, 0.8061], ["O", 0.1888, 0.1657, 0.7169], ["O", 0.8121, 0.6733, 0.8401], ["Sc", 0.2202, 0.0004, 0.6949], ["Sc", 0.9931, 0.3874, 0.818], ["Sc", 0.8332, 0.0027, 0.9368], ["O", 0.0351, 0.2505, 0.8412], ["O", 0.8767, 0.2778, 0.7783], ["O", 0.3077, 0.7966, 0.7968]]}, "definitions": "The barrier for holes is the channel's valence edge less the insulator's, and that for electrons is the insulator's conduction edge less the channel's. By our own rule, the glass's valence edge passes over one filled level for every 20 anions, which in oxides usually puts it 0.2 to 0.7 eV under the highest, and with nitrogen can put it further. Its conduction edge passes over up to as many empty levels that are spread over fewer than ten atoms.", "run_times": ["r²SCAN and HSE06 on the channel's crystal (8 atoms): 8 s on 16 vCPUs (Intel Xeon).", "melt, quench and vibrations of the glass with PET-MAD, 6 runs (105 atoms): 1,717 to 2,238 s each on 4 vCPUs (AMD EPYC).", "r²SCAN relaxation of the glass in the DFT code, 6 runs (105 atoms): 118 to 232 s each on 16 vCPUs (AMD EPYC, Intel Xeon).", "levels of the glass in the DFT code, once with HSE06 and twice with dielectric-dependent PBE0, 6 runs (105 atoms): 243 to 508 s each on 16 vCPUs (AMD EPYC, Intel Xeon).", "melt and quench of the insulator on the channel with PET-MAD, 10 runs (280 atoms): 1,095 to 1,668 s each on 16 vCPUs (AMD EPYC).", "r²SCAN relaxation of the stack in the DFT code, 10 runs (376 atoms): 184 to 478 s each on 16 vCPUs (Intel Xeon)."]}